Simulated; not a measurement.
{"formula": "Ba2RuO3", "space_group": "Immm", "property": "a calculation that gave no result", "of": {"calculation": "magnetocrystalline anisotropy", "settings": {"functional": "r2SCAN", "self-consistent": false}}, "method": {"name": "magnetocrystalline anisotropy, for the crystal as relaxed in r²SCAN", "program": "dft"}, "notes": ["The remaining notes are on the crystal's structure and ground state.", "r²SCAN can choose the wrong magnetic order, or give one to a crystal that really has none."], "caution": "The crystal's structure or ground state is in some doubt; see the notes after the results.", "structure": {"cell": {"a": 3.923, "b": 4.001, "c": 13.444}, "sites": [["Ba", "4i", 0, 0, 0.3534], ["Ru", "2a", 0, 0, 0], ["O", "2b", 0, 0.5, 0.5], ["O", "4i", 0, 0, 0.1542]], "relaxed_in": "r²SCAN", "starting_structure": "a calculated one from the Open Quantum Materials Database"}, "ground_state": {"method": "r²SCAN", "program": "dft", "energy_above_hull_meV_per_atom": 87, "magnetic_order": "antiferromagnetic"}, "notes_on_the_results": {"notes": ["The anisotropy is not settled, since second variation couldn't be solved, and self-consistent runs alone aren't made for an order of so low a symmetry. The finest k-mesh has 80 points, with a smearing of 0.05 eV.", "The remaining notes are on the crystal's structure and ground state.", "In its magnetic order, a distortion strains the crystal by up to 1.4% and shifts atoms by up to 0.05 Å, which is averaged out in the structure that is given.", "Without a U, the gap in r²SCAN of a compound with moments on an open d shell can be several times too narrow.", "The ground state leaves out spin–orbit coupling, which is strong on Ru, and can change or remove the moments, and with them the order and any gap."]}, "run_times": {"this_calculation": ["r²SCAN single point with force-theorem magnetic anisotropy, stopped by an error (12 atoms, 80 k-points, spin-polarised): 62 s on 16 vCPUs (Intel Xeon).", "r²SCAN single point (12 atoms, 80 k-points, spin-polarised): 56 s on 4 vCPUs (AMD EPYC).", "pymatgen, Ewald sums of magnetic dipoles: 1 s on 4 vCPUs (AMD EPYC).", "Together these used 20 vCPU-minutes."]}}